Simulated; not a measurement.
{"formula": "YRuIr2B", "space_group": "P4/mmm", "property": "optical response and colour of a metal", "method": {"name": "r²SCAN", "program": "dft", "known_error": "In our tests on 21 metals, its reflectance near 633 nm missed the measured one by 4 percentage points in the median, but by 19 to 28 in copper, TiN and AuAl₂, and in an earlier test by 38 in VN."}, "notes": ["The spectrum is that of independent particles, without local fields or spin–orbit coupling. The free electrons' damping isn't calculated, but taken as 0.1 eV. The transitions between bands are smeared by 0.1 eV, and their lifetimes, which would smooth peaks and dips, are left out.", "A reflectance is a flat surface's at normal incidence, and the colour is that of its mirror reflection in daylight. They and ε are means over polarisations. The film is free-standing and has that mean ε, and the sunlight is AM1.5G. The sphere is far smaller than the wavelength, and a value for a range is a mean over photon energy.", "The lowest plasmon is taken as the first energy at which ε₁ rises through zero with an ε₂ under 2, or under 5 if that zero is sharp. The strongest peak of energy loss can lie far higher. Over 8 eV ε₁ often grazes zero, so the plasmon can be many eV wide, and another zero could have counted. Its energy hasn't been tested against measurement."], "values": {"unscreened_plasma_energy_of_free_electrons_eV": 4.36, "least_unscreened_plasma_energy_over_polarisations_eV": 4.05, "polarisation_of_plasmon_and_onset": "along c", "lowest_plasmon_eV": 13.82, "interband_onset_eV": null, "reflectance_percent": {"450 nm": 51, "550 nm": 49, "633 nm": 44, "650 nm": 44}, "permittivity_at_633_nm": {"ε1": 14, "ε2": 15}, "interband_ε2": {"0.5 eV": 18, "0.75 eV": 31, "1 eV": 21, "1.25 eV": 14, "1.5 eV": 13, "2 eV": 15, "3 eV": 25, "5 eV": 13}, "colour_CIELAB": {"L*": 75, "a*": -3, "b*": -4, "C*": 5}, "sunlight_absorbed_by_an_opaque_piece_percent": 50, "daylight_through_a_10_nm_film_percent": 21, "width_of_hyperbolic_range_eV": 0.0, "absorption_of_a_small_sphere_in_water_um2_per_um3": {"400 to 700 nm": 8.3, "700 to 1350 nm": 6.5}, "mean_interband_ε2_from_800_to_2500_nm": 21}, "structure": {"cell": {"a": 4.164, "c": 4.231}, "sites": [["Y", "1a", 0, 0, 0], ["Ru", "1c", 0.5, 0.5, 0], ["Ir", "2e", 0, 0.5, 0.5], ["B", "1d", 0.5, 0.5, 0.5]], "relaxed_in": "r²SCAN", "starting_structure": "a calculated one from the Alexandria database"}, "ground_state": {"method": "r²SCAN", "program": "dft", "energy_above_hull_meV_per_atom": 67, "magnetic_order": "none"}, "notes_on_the_results": {"notes": ["The free electrons' plasma energy is 4.36 eV (4.0 across c and 4.9 along c). The plasmon is given for light polarised along c, where the crystal conducts best. That polarisation's ε₁ first rises through zero at 1.32 eV, but with an ε₂ of 11 that is too damped to count as a plasmon. The lowest zero that is sharp, or has little loss, is the plasmon at 13.82 eV.", "Up to 8 eV, the mean ε₂ of the transitions between bands has local peaks of 31 at 0.7 eV and 25 at 3.0 eV. For light polarised along c, the ε₂ of the transitions between bands is already over 1 at 0.3 eV, the lowest energy that is looked at, so no onset is given. A clear window, in which it stays under 1 just above the plasmon, is looked for only where the plasmon lies under 5 eV.", "Between 0.5 and 5 eV, a small sphere of it in water absorbs with its most prominent peak at 1.31 eV, where its cross-section for each volume is 8.0 μm² per μm³ and ε is −0.19 + 12i for the polarisation that absorbs most. By 5 eV that cross-section has risen further, to 38. The sphere's plasmon needs ε₁ near −3.5 and a small ε₂.", "From 4.90 eV to 5.12 eV, ε₁ is negative for one polarisation and positive for another, and that is the widest of several such stretches. But to count as hyperbolic it has to be larger in size than ε₂ in both, and no such range is 0.05 eV wide. Within that stretch it comes nearest at 5.05 eV, where ε is −0.96 + 12i across c and 1.2 + 14i along c."]}, "run_times": {"this_property": ["r²SCAN single point with independent-particle optics (5 atoms, 810 k-points, 405-point k-mesh for the optics, 77 bands, k·p interpolation between the k-points): 29 s on 4 vCPUs (AMD EPYC)."]}}